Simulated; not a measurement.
{"formula": "SrSbS2F", "space_group": "P-1", "property": "point defect", "of": {"defect": "Sr on Sb's site", "site": ["Sb", "2i", 0.2735, 0.5975, 0.6318]}, "method": {"name": "r²SCAN+rVV10 supercell at one k-point, searched from several starting structures in PBEsol, relaxed in VASP, given its energies by single points in our DFT code, corrected for its size, and set against HSE06's band edges", "program": "VASP 6.6.1 for the supercells' structures, with our DFT code for their energies, our DFT code for the band edges and the permittivity, and pydefect 0.10.1 for the correction", "known_error": "This sort of defect wasn't checked systematically, but donors' levels deeper than 0.1 eV were 0.4 eV from measured ones on average, and anion vacancies' 0.6 eV; formation energies were 0.5 eV off for Schottky and Frenkel pairs, nearly all in halides, and a like calculation of neutral oxygen vacancies was 0.8 eV off. All those tests but the oxygen vacancies' had VASP's energies for the supercells, and not our DFT code's. The cells weren't relaxed again in our DFT code, which would usually change the energies only slightly. A capture's relaxation and emission peak are more sensitive to that."}, "notes": ["Charges from +1 to −1 were calculated, in a supercell of 80 atoms whose images lie 11.7 Å apart. There, at one mean-value k-point, away from Γ, VASP relaxed eleven defect structures with PBEsol, and then, with r²SCAN+rVV10, the best at each charge that the defect held. A relaxation stops, often at its first step in the second functional, once it is predicted to gain under 4 meV more in the first or 8 meV in the second, and that gain is counted. One that runs out of steps may have up to 50 meV left. The size correction (after Kumagai and Oba) uses a static permittivity of 10.0 to 14.3 by axis. Of two sites it is on the one that is lowest at a charge of −1, by 0.07 eV in PBEsol. Its other charges were started only there, and on another site its levels may differ.", "This Sr has no valence electron left to give once the defect's charge is −1, so at +1 the further holes are on the host's atoms. Only the nearest neighbours are listed, so longer bonds may be left out.", "The remaining notes are on the crystal's structure and ground state.", "The gap in r²SCAN+rVV10 is typically 20 to 30% too narrow, by our tests."], "values": {"host_band_gap_eV": 2.06, "stable_charges": [1, -1], "transition_levels": [{"charges": "+1/-1", "above_valence_band_eV": 1.27, "below_conduction_band_eV": 0.79}], "formation_energy_with_fermi_level_at_valence_band_top_eV": {"+1": null, "0": 1.24, "-1": 2.18}, "formation_energy_with_fermi_level_in_mid_gap_eV": 0.67, "growth_for_these_energies": {"favours_the_defect": "most", "chemical_potentials_from_elements_at_0_K_eV": {"Sr": -4.98, "Sb": -1.08}, "in_equilibrium_with": ["elemental S", "solid SrF₂ from the Materials Project", "solid SrS from the Materials Project"]}, "opposite_growth": {"chemical_potentials_from_elements_at_0_K_eV": {"Sr": -5.02, "Sb": 0.0}, "in_equilibrium_with": ["elemental Sb", "solid SrF₂ from the Materials Project", "solid Sb₂S₃ from the Materials Project"], "adds_to_formation_energy_eV": 1.13}, "capture_of_a_carrier": {"charge_before": 0, "captures": "electron", "zero_phonon_line_eV": 1.11, "relaxation_energy_eV": null, "mean_phonon_energy_meV": null, "huang_rhys_factor": null, "classical_barrier_to_nonradiative_capture_eV": null, "emission_peak_if_radiative_eV": null, "emission_width_at_300_K_eV": null}}, "structure": {"cell": {"a": 5.785, "b": 5.857, "c": 13.34, "alpha": 85.58, "beta": 86.12, "gamma": 89.84}, "sites": [["Sr", "2i", 0.2318, 0.4792, 0.106], ["Sr", "2i", 0.2682, 0.0162, 0.8939], ["Sb", "2i", 0.2295, 0.9635, 0.3688], ["Sb", "2i", 0.2735, 0.5975, 0.6318], ["S", "2i", 0.1599, 0.3813, 0.3772], ["S", "2i", 0.2186, 0.9615, 0.1909], ["S", "2i", 0.2809, 0.5278, 0.8093], ["S", "2i", 0.335, 0.0203, 0.6291], ["F", "2i", 0.0001, 0.2489, 0.9993], ["F", "2i", 0.5, 0.2516, 0.9992]], "relaxed_in": "r²SCAN+rVV10", "starting_structure": "a calculated one from the Open Quantum Materials Database"}, "ground_state": {"method": "r²SCAN+rVV10", "program": "our DFT code", "energy_above_hull_meV_per_atom": 0, "magnetic_order": "none"}, "notes_on_the_results": {"notes": ["Aligned by the mean electrostatic potential, HSE06's valence-band top lies 0.31 eV below r²SCAN+rVV10's, and its conduction-band bottom 0.16 eV above r²SCAN+rVV10's, whose gap is 1.59 eV with the supercell's settings. These values leave out spin–orbit coupling, which hardly changes the ground state's gap. Unless it is said below, a deep level stays put while those edges move, so its depth changes by that edge's shift.", "The formation energies and levels are from single points in our DFT code with r²SCAN+rVV10, at the same k-point, on the structures that VASP relaxed: the perfect cell's and the defect's at charges of +1, 0 and −1. The elements' energies are our DFT code's too, as the chemical potentials are. The structures, the spins, the orbitals that decide which states count and the relaxation that follows a capture are VASP's. So are r²SCAN's own gap and band edges above.", "The level (+1/−1) takes more than one electron at once (negative U), and there the charge 0 lies 0.33 eV higher.", "At a charge of −1, it has 6 S at 2.77 to 3.29 Å, where Sb had 4 S at 2.38 to 3.27 Å, and lies 0.5 Å off the site. At a charge of +1, it has 6 S at 2.91 to 3.46 Å, where Sb had 4 S at 2.38 to 3.27 Å, and lies 1.1 Å off the site, and 2 S atoms have moved 0.7 to 0.9 Å off their sites, and two S have formed a bond of 2.10 Å.", "At a charge of 0 the defect can capture an electron from the conduction-band bottom, which frees 1.11 eV. The energy that the atoms then give to phonons is too sensitive to the small forces that were left on the initial structure, so it isn't given, and nor is what follows from it. Any error in HSE06's gap passes into these energies. This capture is at the level (0/−1), 0.95 eV above the valence-band top and 1.11 eV below the conduction-band bottom. That isn't among the levels above, since the state at a charge of 0 misses being stable by 0.33 eV where it comes nearest. In that state, with one unpaired electron and 88% of the atoms' spin on two S, it has 6 S at 2.89 to 3.30 Å, where Sb had 4 S at 2.38 to 3.27 Å, and lies 0.8 Å off the site.", "F₂ is taken as no richer than at 1000 K and 1 bar, and all else is at 0 K. With the Fermi level near enough to the valence-band top its energy is below zero, so it would form until it had pushed the Fermi level back.", "With two or more holes, this defect may have a lower structure than the search found, since the atoms around it can then bond or move in more ways than were tried. So the values that this is likeliest to change aren't given, and the others are for the structures that were found."]}, "run_times": {"this_property": ["Our DFT code, r²SCAN single point (20 atoms, 24 k-points): 19 s on 4 vCPUs (AMD EPYC).", "Our DFT code, r²SCAN single point (20 atoms, 100 k-points): 16 s on 16 vCPUs (AMD EPYC).", "Our DFT code, r²SCAN single point with band energies, 3 runs (20 atoms, 24 k-points): from 8 s (bands at 15 k-points) to 13 s (bands at 70 k-points) on 16 vCPUs (AMD EPYC), summing to 33 s.", "Our DFT code, HSE06 single point with band energies (20 atoms, 24 k-points, bands at 3 k-points): 2.0 min on 32 vCPUs (Intel Xeon).", "Our DFT code, r²SCAN single point with band energies (20 atoms, 50 k-points, bands at 4 k-points): 13 s on 16 vCPUs (Intel Xeon).", "Our DFT code, r²SCAN DFPT Γ-point phonons, permittivity and Born charges with their ground state (20 atoms, 36 k-points, further k-points of its own for the field's response): 4.0 min on 16 vCPUs (Intel Xeon).", "pydefect, finite-size charge corrections, 12 runs: 2 to 3 s each on 4 vCPUs, summing to 26 s.", "Our DFT code, r²SCAN+rVV10 single point, 4 runs (80 atoms, 1 k-point): from 53 s (charged cell) to 2.1 min (spin-polarised) on 4 vCPUs (Intel Xeon), summing to 4.9 min.", "Our DFT code, r²SCAN+rVV10 single point with band energies (20 atoms, 50 k-points, bands at 4 k-points): 39 s on 4 vCPUs (Intel Xeon).", "Its runs, timed or not, include those on the perfect crystal, and any on an element, but not those behind its hull of competing phases."]}}